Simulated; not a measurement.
{"material": "amorphous SiO₂/largely crystalline HfO₂ with an oxide layer of 75% Ba and 25% Cs", "family": "dipole layers between amorphous silica and largely crystalline hafnia", "design": {"dopant": "Ba", "codopant": "Cs", "share": 25}, "added_cations_1e14_per_cm2": {"Ba": 5.44, "Cs": 1.81}, "method": "Learned potentials made this structure. NEP89 quenched the two films, and PET-MAD relaxed them, and then, with every mass set to 25 u, melted the middle of the stack at 5000 K, held it at 3200 K for 4.5 ps, cooled it to 1400 K in 9 ps and then to 100 K, and relaxed it. r²SCAN at 500 eV (PAW, Γ point, dipole correction) then relaxed it for up to 12 steps, towards 0.12 eV/Å. Atoms tagged 0 stayed where the potentials put them, and those tagged 2 moved as one body. The undoped stacks' and crystalline oxides' values were calculated beforehand in the DFT code, with the same PAW files. A threshold shift is the vacuum step of a blank, which is the same stack with a layer of HfO₂, less this stack's.", "check_against_measurements": "This method missed its check: for six elements, differences between mean shifts were 0.32 V off, where 0.25 was allowed and predicting no change gives 0.44. That supports a large change's direction, and not its size. The other quantities are unchecked. No measured shift was compared for Ba. No measured shift was compared for Cs.", "limits": "There is no silicon channel, gate metal or fixed charge, and the layer was put at the interface by hand. The potentials have no explicit long-range electrostatics. PET-MAD's energies favour large dipoles more than r²SCAN's do, so it probably exaggerates differences between layers. The slab's free faces can set its gap. The melt's height is fixed by an assumed volume for each oxide, which the added thickness mostly repeats.", "note": "This is one small glass. Its step scatters from glass to glass by 0.6 to 1.2 V, depending on the layer, so only the mean of many is a prediction. A state's shares are as the DFT code divides it among the atoms, and another division would give other shares.", "zero_of_the_shifts": "The blank only adds HfO₂ to HfO₂, which should shift nothing, yet its vacuum step lies 0.26 ± 0.05 V from that of the stack with no layer, for an unknown cause. So the zero of these shifts is unsure by about that much, and those from the blank were mostly more negative than the measured ones.", "threshold_shift_of_all_cells_V": {"mean": -1.542, "standard_error": 0.089, "cells": 127, "mean_from_the_stack_with_no_layer": -1.273}, "r2SCAN": {"vacuum_step_hafnia_less_silica_eV": 0.725, "slab_gap_eV": 2.75, "highest_filled_state_shares": {"O": 0.95, "Si": 0.0, "Hf": 0.04, "Ba": 0.0, "Cs": 0.0}, "lowest_empty_state_shares": {"O": 0.5, "Si": 0.06, "Hf": 0.0, "Ba": 0.35, "Cs": 0.09}, "threshold_shift_V": -1.954, "largest_force_left_eV_per_angstrom": 0.634, "dopants": {"Ba": {"effective_coordination_number": 4.51, "oxygen_bond_angstrom": 2.605, "share_of_its_oxygens_on_Si": 0.65, "share_of_its_oxygens_on_Hf": 0.48}, "Cs": {"effective_coordination_number": 5.14, "oxygen_bond_angstrom": 3.02, "share_of_its_oxygens_on_Si": 0.64, "share_of_its_oxygens_on_Hf": 0.45}}, "Si_O_Si_bridges": 42, "oxygens_on_one_Si": 12, "O_O_bonds": 0}, "structure_from_the_learned_potentials": {"cell_angstrom": [10.5, 10.5, 30.0], "elements": "O Si O O Si Si O O O O O Si O Si O Si O O Si O O O O Si Si O Si O Si O Si O O O Si Si O O Si O O O Si O Si O Si Si Si O O O Si Si O O O Si O O O O O O O Si O O O O O O O O O Hf Hf O O O O O O O O Hf O O O O O O O Hf O O O O O O Hf Hf O O O O Hf O Hf Hf O O O Hf Hf O O O O Hf O O O Hf O Hf O O O Hf Hf Hf O Hf O Hf O Hf Hf Hf Hf O O Hf O Ba Ba Cs Ba Ba Cs O Ba O O O O O Ba", "tags": "100000110010011000101101101111001010101110010001001100001110001000001010212211122222122112221212211112211111122111121221112122222222221111221111111111111111111", "positions_angstrom": [[8.5, 9.214, 9.568], [5.124, 1.172, 6.217], [5.323, 3.706, 8.555], [8.865, 1.651, 5.92], [7.66, 2.62, 6.438], [10.136, 1.412, 6.89], [8.983, 1.283, 10.035], [3.304, 0.576, 10.394], [8.237, 4.099, 6.186], [4.528, 6.225, 8.561], [10.237, 8.727, 12.08], [8.641, 9.618, 8.046], [7.549, 8.554, 5.195], [2.153, 1.47, 11.132], [2.354, 5.755, 17.689], [0.167, 6.698, 8.581], [8.772, 8.165, 7.344], [3.753, 8.69, 9.022], [2.751, 9.923, 9.378], [9.89, 0.076, 7.768], [6.713, 4.692, 17.376], [0.79, 3.459, 15.16], [0.75, 8.021, 7.784], [9.637, 7.272, 11.606], [1.227, 9.382, 11.937], [2.434, 0.303, 8.08], [7.361, 8.772, 10.583], [7.98, 7.56, 11.454], [3.416, 4.15, 11.554], [2.982, 2.598, 11.945], [5.025, 7.752, 8.605], [9.002, 6.321, 5.376], [6.338, 1.876, 10.274], [10.246, 2.674, 7.918], [10.27, 2.67, 16.087], [6.013, 2.256, 8.751], [1.29, 0.516, 12.149], [3.163, 4.462, 7.157], [9.999, 2.549, 9.579], [2.311, 5.092, 12.255], [7.119, 10.17, 11.398], [3.552, 1.296, 5.836], [1.809, 5.321, 6.855], [2.255, 8.598, 12.849], [9.44, 5.14, 6.404], [1.423, 5.681, 8.408], [2.34, 0.419, 6.47], [7.456, 3.421, 16.654], [8.935, 7.883, 5.736], [7.305, 10.165, 7.322], [1.623, 9.184, 10.304], [5.325, 3.252, 19.121], [4.047, 4.688, 8.549], [1.264, 8.144, 6.235], [5.156, 1.198, 7.854], [0.493, 4.634, 6.135], [6.054, 8.071, 9.853], [7.68, 1.224, 11.018], [9.452, 3.832, 10.314], [9.471, 5.82, 7.882], [0.996, 1.225, 6.065], [10.416, 8.448, 5.332], [9.688, 6.058, 12.622], [2.024, 6.709, 5.989], [6.22, 2.295, 5.726], [6.49, 9.203, 6.274], [7.465, 2.416, 8.042], [5.609, 8.139, 7.129], [10.283, 6.977, 10.121], [2.268, 9.375, 5.948], [3.238, 4.341, 9.904], [5.518, 10.246, 5.539], [4.374, 5.075, 24.755], [2.771, 0.208, 18.902], [6.859, 10.324, 22.988], [8.334, 3.325, 24.374], [9.439, 6.858, 20.636], [5.512, 8.544, 21.186], [8.234, 5.166, 20.915], [1.609, 3.321, 22.989], [4.376, 8.573, 24.752], [6.856, 3.326, 22.992], [9.581, 3.333, 22.787], [4.377, 1.574, 24.752], [0.122, 6.596, 19.052], [5.744, 5.075, 23.282], [4.334, 10.326, 22.795], [7.839, 3.356, 19.319], [7.883, 6.895, 19.08], [1.609, 6.821, 22.991], [1.934, 1.569, 24.802], [9.629, 1.576, 24.741], [0.466, 1.77, 17.287], [0.495, 5.072, 23.274], [7.997, 10.188, 18.803], [7.188, 8.576, 24.803], [1.933, 5.069, 24.804], [0.227, 1.554, 21.128], [2.891, 1.623, 20.957], [5.448, 1.612, 21.095], [1.434, 1.639, 19.4], [0.498, 8.57, 23.272], [4.33, 6.827, 22.796], [5.49, 5.047, 21.113], [8.198, 1.438, 20.799], [6.804, 3.374, 15.157], [6.719, 1.586, 19.409], [0.138, 3.403, 19.244], [6.716, 8.566, 19.563], [0.499, 1.571, 23.271], [7.189, 1.574, 24.802], [5.51, 10.286, 19.202], [7.236, 1.866, 17.278], [9.411, 10.248, 20.701], [4.036, 3.305, 20.655], [1.934, 8.572, 24.802], [3.064, 8.486, 20.413], [6.858, 6.824, 22.992], [1.611, 10.322, 22.986], [1.398, 5.019, 19.286], [5.374, 6.893, 19.129], [2.964, 5.226, 20.598], [9.627, 5.077, 24.748], [9.302, 3.36, 20.717], [9.629, 8.573, 24.743], [8.335, 6.823, 24.376], [4.329, 3.33, 22.797], [9.581, 6.825, 22.787], [7.187, 5.074, 24.805], [3.079, 3.32, 24.381], [8.335, 10.323, 24.372], [5.746, 1.574, 23.28], [9.584, 10.325, 22.787], [3.081, 10.32, 24.378], [0.163, 8.584, 21.136], [6.781, 5.119, 19.46], [0.048, 0.038, 19.039], [4.15, 6.874, 20.726], [3.081, 6.82, 24.381], [5.747, 8.575, 23.28], [3.958, 10.359, 20.533], [8.158, 8.622, 20.923], [0.244, 5.099, 21.18], [9.403, 0.295, 17.352], [9.916, 9.165, 16.608], [3.515, 7.124, 11.442], [0.231, 3.617, 12.732], [1.283, 6.542, 14.946], [7.032, 1.097, 14.493], [1.592, 8.504, 18.24], [8.302, 6.808, 16.172], [9.086, 3.736, 16.591], [4.0, 3.998, 16.985], [1.017, 2.152, 10.19], [9.344, 1.416, 15.481], [4.886, 4.67, 11.889], [7.91, 2.06, 12.346], [2.667, 3.252, 18.991], [7.379, 4.609, 11.699]]}, "structure_after_r2SCAN": {"cell_angstrom": [10.5, 10.5, 30.0], "elements": "O Si O O Si Si O O O O O Si O Si O Si O O Si O O O O Si Si O Si O Si O Si O O O Si Si O O Si O O O Si O Si O Si Si Si O O O Si Si O O O Si O O O O O O O Si O O O O O O O O O Hf Hf O O O O O O O O Hf O O O O O O O Hf O O O O O O Hf Hf O O O O Hf O Hf Hf O O O Hf Hf O O O O Hf O O O Hf O Hf O O O Hf Hf Hf O Hf O Hf O Hf Hf Hf Hf O O Hf O Ba Ba Cs Ba Ba Cs O Ba O O O O O Ba", "tags": "100000110010011000101101101111001010101110010001001100001110001000001010212211122222122112221212211112211111122111121221112122222222221111221111111111111111111", "positions_angstrom": [[8.513, 9.236, 9.569], [5.124, 1.172, 6.217], [5.323, 3.706, 8.555], [8.865, 1.651, 5.92], [7.66, 2.62, 6.438], [10.136, 1.412, 6.89], [8.935, 1.333, 10.108], [3.312, 0.618, 10.393], [8.237, 4.099, 6.186], [4.528, 6.225, 8.561], [10.315, 8.741, 12.099], [8.641, 9.618, 8.046], [7.549, 8.554, 5.195], [2.141, 1.52, 11.108], [2.407, 6.595, 17.504], [0.167, 6.698, 8.581], [8.772, 8.165, 7.344], [3.753, 8.69, 9.022], [2.772, 9.944, 9.387], [9.89, 0.076, 7.768], [6.681, 5.724, 17.04], [0.702, 4.18, 15.096], [0.75, 8.021, 7.784], [9.658, 7.319, 11.594], [1.28, 9.434, 11.898], [2.434, 0.303, 8.08], [7.369, 8.796, 10.578], [7.998, 7.62, 11.486], [3.428, 4.24, 11.497], [2.899, 2.713, 11.912], [5.025, 7.752, 8.605], [9.002, 6.321, 5.376], [6.301, 1.857, 10.267], [10.246, 2.674, 7.918], [10.203, 3.447, 16.082], [6.013, 2.256, 8.751], [1.313, 0.564, 12.148], [3.163, 4.462, 7.157], [9.977, 2.569, 9.606], [2.429, 5.292, 12.19], [7.058, 10.166, 11.378], [3.552, 1.296, 5.836], [1.809, 5.321, 6.855], [2.396, 8.732, 12.777], [9.44, 5.14, 6.404], [1.423, 5.681, 8.408], [2.34, 0.419, 6.47], [7.376, 4.411, 16.372], [8.935, 7.883, 5.736], [7.305, 10.165, 7.322], [1.602, 9.249, 10.266], [5.327, 4.335, 18.978], [4.047, 4.688, 8.549], [1.264, 8.144, 6.235], [5.156, 1.198, 7.854], [0.493, 4.634, 6.135], [6.076, 8.072, 9.835], [7.609, 1.241, 11.079], [9.497, 3.865, 10.355], [9.471, 5.82, 7.882], [0.996, 1.225, 6.065], [10.416, 8.448, 5.332], [9.734, 6.132, 12.623], [2.024, 6.709, 5.989], [6.22, 2.295, 5.726], [6.49, 9.203, 6.274], [7.465, 2.416, 8.042], [5.609, 8.139, 7.129], [10.255, 7.024, 10.096], [2.268, 9.375, 5.948], [3.215, 4.314, 9.865], [5.518, 10.246, 5.539], [4.423, 6.03, 24.58], [2.92, 1.173, 18.701], [6.907, 11.279, 22.812], [8.382, 4.28, 24.199], [9.498, 7.786, 20.436], [5.627, 9.512, 20.967], [8.278, 6.086, 20.711], [1.657, 4.276, 22.813], [4.425, 9.528, 24.576], [6.904, 4.281, 22.816], [9.63, 4.288, 22.612], [4.425, 2.529, 24.577], [0.228, 7.565, 18.886], [5.792, 6.03, 23.106], [4.383, 11.282, 22.619], [7.845, 4.333, 19.08], [7.944, 7.782, 18.874], [1.658, 7.776, 22.815], [1.983, 2.524, 24.627], [9.677, 2.532, 24.565], [0.525, 2.586, 17.209], [0.544, 6.027, 23.098], [8.003, 10.69, 17.797], [7.237, 9.531, 24.628], [1.982, 6.024, 24.628], [0.258, 2.494, 20.94], [2.944, 2.539, 20.809], [5.508, 2.615, 20.874], [1.504, 2.517, 19.232], [0.547, 9.526, 23.096], [4.379, 7.782, 22.621], [5.552, 6.05, 20.941], [8.281, 2.18, 20.184], [7.004, 4.247, 14.784], [6.634, 2.636, 19.115], [0.166, 4.325, 19.042], [6.787, 9.498, 19.226], [0.548, 2.526, 23.095], [7.238, 2.529, 24.626], [5.637, 11.271, 18.988], [6.744, 3.029, 17.016], [9.607, 11.139, 20.58], [4.043, 4.282, 20.522], [1.983, 9.528, 24.627], [3.158, 9.465, 20.275], [6.906, 7.779, 22.817], [1.66, 11.277, 22.81], [1.434, 5.938, 19.137], [5.404, 7.88, 18.892], [3.024, 6.221, 20.406], [9.676, 6.032, 24.572], [9.326, 4.275, 20.483], [9.678, 9.528, 24.568], [8.383, 7.778, 24.2], [4.378, 4.285, 22.622], [9.63, 7.781, 22.611], [7.236, 6.029, 24.63], [3.128, 4.276, 24.206], [8.384, 11.278, 24.197], [5.795, 2.529, 23.105], [9.633, 11.28, 22.611], [3.13, 11.276, 24.203], [0.242, 9.464, 21.017], [6.809, 6.077, 19.262], [0.204, 0.761, 18.892], [4.253, 7.853, 20.569], [3.129, 7.776, 24.206], [5.796, 9.53, 23.105], [4.069, 11.313, 20.366], [8.252, 9.641, 20.545], [0.278, 6.021, 20.984], [9.77, 0.811, 17.08], [10.578, 9.824, 16.237], [3.92, 7.237, 11.743], [0.353, 3.791, 12.7], [1.171, 7.095, 14.879], [6.938, 1.654, 14.849], [1.976, 9.284, 17.978], [8.456, 7.793, 16.101], [9.017, 4.516, 16.528], [4.011, 4.838, 16.837], [1.006, 2.128, 10.134], [9.323, 2.14, 15.492], [4.927, 4.677, 11.832], [7.765, 2.01, 12.454], [2.686, 4.168, 18.875], [7.414, 4.621, 12.186]]}, "run_times": ["melt and quench of 2 cells with the learned potential PET-MAD, 64 runs (159 atoms): 1,975 to 6,452 s each on 4 vCPUs (AMD EPYC, Intel Xeon).", "r²SCAN relaxation, 127 runs (159 atoms): 155 to 1,009 s each on 16 vCPUs (AMD EPYC, Intel Xeon).", "HSE06 single point, 4 runs (159 atoms): 439 to 896 s each on 16 vCPUs (AMD EPYC, Intel Xeon).", "r²SCAN relaxation (159 atoms): 468 s on 16 vCPUs (AMD EPYC)."]}